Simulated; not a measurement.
{"formula": "K3LuV2O8", "space_group": "P-3m1", "property": "orbital make-up of the electronic states", "method": {"name": "r²SCAN, with Löwdin's projections of the states", "program": "our DFT code", "known_error": "In our tests on 61 crystals, our DFT code and VASP agreed within 0.05 eV on a centre and 1 point on a share nine times in ten, but another choice of orbitals often changes a share by 10 to 60% of itself, and typically moves a centre by 0.1 eV, or by 0.3 for an early metal's d and 0.7 for a metal's p."}, "notes": ["Our DFT code projects the states on free atoms' orbitals, made orthogonal by Löwdin's method, and our own script averages over energy, so counts and shares are approximate.", "A shell's centre is the mean energy of the middle 80% of its filled states, over all its element's atoms, and its marks are the means around their 10% and 90% points. Its count includes its share of the bonds, so a formally empty shell has one too.", "What a shell has below the lowest energy that is counted, as in the 2s bands of N, O and F, is left out, so its count can be short.", "Energies are from the valence-band top, and states are counted down to −12 eV, or −17 for K 3p. A shell may have gaps between its marks, so its centre is a mean and needn't be a level. Weight in a distant band can pull a mark far out, and the centre too.", "The shares of the highest filled and the lowest empty state are means over any states that are degenerate with them. Those within 0.3 eV can differ, since a flatter band nearby can outweigh that state.", "The rest of the states lies in shells that aren't named, such as most elements' outer s, or in no orbital, as between the atoms. Most metals' empty p shells aren't projected on, so their neighbours' counts and shares take in part of that weight.", "The d shell of Lu is wide enough to take in part of the neighbours' states, so its weight in the filled states can be too high.", "r²SCAN puts Lu's filled 4f levels too high, so their centre is too shallow, and their share of the highest filled states can be too high.", "These states are calculated without spin–orbit coupling, which would split Lu 4f.", "The remaining notes are on the crystal's structure and ground state.", "In a chromate or an alkali metal's vanadate, the gap in r²SCAN can be too wide, as four were by 15 to 23% in our tests."], "values": {"filled_shells": {"K 3p": {"electrons_per_atom": 6.0, "centre_eV": -11.36, "lower_mark_eV": -11.5, "upper_mark_eV": -11.3}, "Lu 5d": {"electrons_per_atom": 1.2, "centre_eV": -2.58, "lower_mark_eV": -3.8, "upper_mark_eV": -1.0}, "Lu 4f": {"electrons_per_atom": 14.0, "centre_eV": -1.37, "lower_mark_eV": -2.0, "upper_mark_eV": -0.8}, "V 3d": {"electrons_per_atom": 3.0, "centre_eV": -2.81, "lower_mark_eV": -3.4, "upper_mark_eV": -1.8}, "O 2p": {"electrons_per_atom": 4.9, "centre_eV": -1.73, "lower_mark_eV": -3.2, "upper_mark_eV": -0.2}}, "shares_within_0.3_eV_of_the_valence_band_top_percent": {"O 2p": 93, "Lu 4f": 5, "V 3d": 1, "the rest": 1}, "shares_within_0.3_eV_of_the_conduction_band_bottom_percent": {"V 3d": 67, "O 2p": 19, "Lu 5d": 10, "the rest": 4}, "shares_of_the_highest_filled_state_percent": {"O 2p": 99, "the rest": 1}, "shares_of_the_lowest_empty_state_percent": {"V 3d": 67, "O 2p": 15, "Lu 5d": 14, "the rest": 4}}, "structure": {"cell": {"a": 5.866, "c": 7.486}, "sites": [["K", "1a", 0, 0, 0], ["K", "2d", "1/3", "2/3", 0.3179], ["Lu", "1b", 0, 0, 0.5], ["V", "2d", "1/3", "2/3", 0.7573], ["O", "2d", "1/3", "2/3", 0.9769], ["O", "6i", 0.1736, 0.8264, 0.6752]], "relaxed_in": "r²SCAN", "starting_structure": "a measured one from the Crystallography Open Database"}, "ground_state": {"method": "r²SCAN", "program": "our DFT code", "energy_above_hull_meV_per_atom": 0, "magnetic_order": "none"}, "notes_on_the_results": {"notes": ["The highest energy at which K 3p holds most of the states is −11.23 eV, and the next band begins 7.50 eV above that."]}, "run_times": {"this_property": ["Our DFT code, r²SCAN single point with density of states (14 atoms, 100 k-points, 968-point k-mesh for the density of states): 15 s on 16 vCPUs (AMD EPYC)."]}}